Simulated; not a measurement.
{"formula": "MgSnAsP", "space_group": "I2_12_12_1", "property": "self-trapping of a carrier as a small polaron", "of": {"carrier": "hole"}, "method": {"name": "r²SCAN+rVV10 supercell at one k-point, searched from several distortions in PBEsol, with the carrier's self-interaction avoided by taking its energy from an orbital of the distorted, neutral cell and its forces from a run with a twentieth of it", "program": "VASP 6.6.1, with our DFT code for the permittivities", "known_error": "In 34 cases in oxides and halides, of which only three were free holes, it agreed with measurement on whether a carrier traps itself."}, "notes": ["A starting distortion around a single atom was calculated for As and P, and for no other element.", "The values leave out spin–orbit coupling.", "The remaining notes are on the crystal's structure and ground state.", "The gap in r²SCAN+rVV10 is typically 20 to 30% too narrow, by our tests."], "structure": {"cell": {"a": 5.934, "b": 6.011, "c": 11.674}, "sites": [["Mg", "4c", 0, 0.25, 0.1169], ["Sn", "4c", 0, 0.25, 0.6235], ["As", "4a", 0.7562, 0, 0.25], ["P", "4b", 0.25, 0.9916, 0]], "relaxed_in": "r²SCAN+rVV10", "starting_structure": "a calculated one from the Open Quantum Materials Database"}, "values": {"trapping_energy_eV": 0.0}, "ground_state": {"method": "r²SCAN+rVV10", "program": "our DFT code", "energy_above_hull_meV_per_atom": 3, "magnetic_order": "none"}, "notes_on_the_results": {"notes": ["The supercell has 48 atoms, and its images lie 11.1 Å apart. In that cell, at one mean-value k-point, away from Γ, VASP relaxed two starting distortions with PBEsol, in which none bound the hole, and then the likeliest of them with r²SCAN+rVV10. In r²SCAN+rVV10, at that k-point, the undistorted cell's highest filled orbital is 42% on As, 39% on P and 14% on Sn, counting only what lies within spheres about the atoms.", "No self-trapped hole was found. From the likeliest starting structure it spread too far to count as localised in both functionals, even when the forces that it exerts on the atoms were artificially increased. So the trapping energy is given as 0. A large polaron, wider than the cell, isn't ruled out."]}, "run_times": {"this_property": ["Our DFT code, r²SCAN single point, 2 runs (8 atoms): 4 s (48 k-points) and 14 s (200 k-points) on 4 vCPUs.", "Our DFT code, r²SCAN single point with band energies, 2 runs (8 atoms, 48 k-points): 14 s (bands at 19 k-points) and 22 s (bands at 76 k-points) on 4 vCPUs.", "Our DFT code, r²SCAN DFPT Γ-point phonons, permittivity and Born charges with their ground state (8 atoms, 135 k-points, 540-point k-mesh for the density and further k-points of its own for the field's response): 82 s on 16 vCPUs (AMD EPYC)."]}}